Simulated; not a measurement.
{"material": "amorphous SiO₂/largely crystalline HfO₂ with an oxide layer of 75% La and 25% Li", "family": "dipole layers between amorphous silica and largely crystalline hafnia", "design": {"dopant": "La", "codopant": "Li", "share": 25}, "added_cations_1e14_per_cm2": {"La": 5.44, "Li": 1.81}, "method": "Learned potentials made this structure. NEP89 quenched the two films, and PET-MAD relaxed them, and then, with every mass set to 25 u, melted the middle of the stack at 5000 K, held it at 3200 K for 4.5 ps, cooled it to 1400 K in 9 ps and then to 100 K, and relaxed it. r²SCAN at 500 eV (PAW, Γ point, dipole correction) then relaxed it for up to 12 steps, towards 0.12 eV/Å. Atoms tagged 0 stayed where the potentials put them, and those tagged 2 moved as one body. The undoped stacks' and crystalline oxides' values were calculated beforehand in the DFT code, with the same PAW files. A threshold shift is the vacuum step of a blank, which is the same stack with a layer of HfO₂, less this stack's.", "check_against_measurements": "This method missed its check: for six elements, differences between mean shifts were 0.32 V off, where 0.25 was allowed and predicting no change gives 0.44. That supports a large change's direction, and not its size. The other quantities are unchecked. No measured shift was compared for Li.", "limits": "There is no silicon channel, gate metal or fixed charge, and the layer was put at the interface by hand. The potentials have no explicit long-range electrostatics. PET-MAD's energies favour large dipoles more than r²SCAN's do, so it probably exaggerates differences between layers. The slab's free faces can set its gap. The melt's height is fixed by an assumed volume for each oxide, which the added thickness mostly repeats.", "note": "This is one small glass. Its step scatters from glass to glass by 0.6 to 1.2 V, depending on the layer, so only the mean of many is a prediction. A state's shares are as the DFT code divides it among the atoms, and another division would give other shares.", "zero_of_the_shifts": "The blank only adds HfO₂ to HfO₂, which should shift nothing, yet its vacuum step lies 0.26 ± 0.05 V from that of the stack with no layer, for an unknown cause. So the zero of these shifts is unsure by about that much, and those from the blank were mostly more negative than the measured ones.", "threshold_shift_of_all_cells_V": {"mean": -0.738, "standard_error": 0.068, "cells": 127, "mean_from_the_stack_with_no_layer": -0.471}, "r2SCAN": {"vacuum_step_hafnia_less_silica_eV": -0.413, "slab_gap_eV": 3.919, "highest_filled_state_shares": {"O": 0.95, "Si": 0.02, "Hf": 0.02, "La": 0.01, "Li": 0.0}, "lowest_empty_state_shares": {"O": 0.35, "Si": 0.0, "Hf": 0.26, "La": 0.38, "Li": 0.0}, "threshold_shift_V": -1.157, "largest_force_left_eV_per_angstrom": 0.116, "dopants": {"La": {"effective_coordination_number": 5.1, "oxygen_bond_angstrom": 2.422, "share_of_its_oxygens_on_Si": 0.46, "share_of_its_oxygens_on_Hf": 0.75}, "Li": {"effective_coordination_number": 2.32, "oxygen_bond_angstrom": 1.991, "share_of_its_oxygens_on_Si": 0.75, "share_of_its_oxygens_on_Hf": 0.25}}, "Si_O_Si_bridges": 39, "oxygens_on_one_Si": 19, "O_O_bonds": 0}, "structure_from_the_learned_potentials": {"cell_angstrom": [10.5, 10.5, 29.0], "elements": "O Si Si O O Si Si O O Si O O O O O O Si Si O O O O O Si O O O O O Si O O Si Si Si O O O O O Si O Si O O Si O Si O O O O O O Si Si Si O Si O Si O O O O O Si Si Si O O O O O O O Hf O O Hf Hf O Hf O Hf O O Hf O O O Hf O O Hf O Hf O O Hf O O O O Hf O O O Hf Hf O O O Hf O Hf O Hf O O O Hf O Hf O Hf O O O Hf O O Hf O O Hf O Hf O O O Hf O O O La O O O La La O O O La O La O Li Li O La", "tags": "011101101001001000001100111100000101100011010011010001100011010011011000122121121211212112122221111211222212211222212111211221121211122122112122111111111111111111", "positions_angstrom": [[3.617, 1.126, 7.456], [1.326, 1.337, 10.856], [2.289, 3.979, 15.409], [9.082, 3.484, 11.266], [2.63, 7.328, 5.629], [5.513, 5.107, 12.05], [7.094, 1.949, 14.404], [6.095, 4.151, 5.866], [9.823, 5.927, 13.069], [1.507, 3.139, 6.252], [9.418, 0.23, 6.083], [1.757, 8.098, 9.986], [2.141, 4.634, 6.013], [0.182, 6.115, 6.075], [6.283, 2.824, 10.188], [10.441, 2.784, 5.92], [6.279, 2.517, 6.056], [1.749, 6.162, 6.405], [7.219, 9.412, 6.935], [8.988, 1.961, 8.006], [3.613, 0.319, 12.531], [1.263, 2.712, 15.694], [2.459, 2.173, 5.355], [8.832, 9.543, 7.036], [1.015, 4.856, 11.019], [9.659, 2.08, 18.245], [1.948, 8.033, 18.016], [4.484, 8.645, 11.094], [9.32, 8.074, 6.639], [2.61, 7.685, 8.725], [4.846, 8.746, 6.396], [6.202, 2.205, 7.655], [6.778, 5.261, 6.857], [10.082, 8.726, 15.493], [9.443, 6.507, 7.011], [0.168, 1.588, 9.734], [7.349, 1.914, 12.763], [1.699, 2.822, 7.847], [9.465, 6.393, 8.643], [7.808, 2.2, 5.605], [1.127, 8.702, 11.331], [5.663, 6.308, 10.9], [3.26, 8.761, 6.172], [10.17, 8.078, 11.588], [5.09, 1.649, 5.34], [9.194, 1.832, 6.381], [2.73, 1.721, 9.992], [3.699, 9.21, 12.445], [9.324, 9.931, 8.534], [7.724, 7.113, 12.77], [3.969, 6.852, 9.038], [2.619, 8.9, 7.65], [6.53, 4.688, 8.356], [1.082, 10.293, 11.174], [7.614, 2.642, 11.302], [3.077, 2.262, 8.483], [6.088, 8.315, 7.302], [6.265, 6.781, 6.812], [9.302, 7.459, 12.815], [8.172, 1.219, 10.424], [3.602, 1.123, 5.825], [5.685, 5.749, 13.543], [8.343, 5.433, 6.512], [1.749, 6.509, 8.013], [1.236, 2.28, 12.141], [1.077, 9.252, 15.31], [5.746, 3.326, 8.733], [9.233, 0.927, 9.27], [5.1, 7.544, 10.061], [5.972, 8.356, 8.935], [3.092, 10.142, 5.322], [4.138, 3.494, 8.583], [10.138, 7.226, 16.18], [0.37, 7.889, 21.654], [0.419, 9.64, 23.609], [9.386, 8.534, 14.02], [1.785, 9.638, 22.134], [3.73, 9.518, 16.45], [9.463, 3.778, 14.277], [7.034, 2.632, 22.153], [0.384, 4.052, 12.759], [5.622, 0.887, 21.664], [7.923, 5.064, 13.687], [1.289, 2.765, 19.93], [9.625, 4.383, 23.245], [7.584, 6.069, 15.397], [8.477, 9.636, 23.674], [0.591, 7.879, 19.47], [1.51, 6.116, 20.036], [8.145, 4.382, 21.866], [6.741, 3.546, 14.804], [7.033, 6.133, 22.152], [3.22, 9.637, 23.669], [8.479, 6.136, 23.674], [1.784, 2.638, 22.131], [6.993, 9.544, 20.03], [8.629, 6.266, 17.166], [4.603, 9.266, 19.336], [6.952, 4.278, 12.019], [7.037, 9.634, 22.148], [9.636, 4.488, 17.165], [9.6, 6.59, 18.928], [5.663, 2.632, 23.625], [5.618, 4.381, 21.666], [1.783, 6.139, 22.134], [2.9, 7.889, 21.85], [8.407, 1.631, 15.316], [8.148, 7.884, 21.861], [9.624, 7.885, 23.244], [5.998, 4.511, 19.362], [7.042, 4.893, 17.681], [5.619, 7.878, 21.666], [8.478, 2.632, 23.678], [9.626, 0.885, 23.243], [5.664, 6.13, 23.625], [5.799, 7.705, 19.531], [0.368, 4.387, 21.653], [5.691, 0.773, 19.489], [2.192, 5.086, 16.604], [7.146, 7.846, 17.861], [0.421, 2.638, 23.61], [2.997, 9.912, 18.262], [6.698, 2.667, 19.99], [4.367, 4.386, 23.246], [5.663, 9.634, 23.615], [0.451, 0.917, 19.333], [7.09, 6.082, 20.092], [2.902, 0.886, 21.848], [4.737, 3.902, 17.881], [4.367, 7.885, 23.246], [3.838, 3.432, 15.35], [4.798, 6.451, 16.001], [9.798, 2.734, 16.208], [2.898, 4.39, 21.85], [0.42, 6.136, 23.611], [8.078, 9.658, 18.12], [0.373, 0.892, 21.652], [4.368, 0.885, 23.245], [3.976, 1.191, 18.732], [8.98, 9.539, 16.358], [8.15, 0.884, 21.858], [5.48, 4.62, 16.107], [3.221, 2.637, 23.661], [3.221, 6.139, 23.666], [1.498, 0.647, 17.766], [10.13, 4.394, 9.406], [1.691, 9.698, 20.03], [9.777, 9.632, 19.182], [2.232, 8.414, 12.476], [9.684, 4.196, 19.591], [2.709, 4.563, 18.8], [5.845, 0.988, 14.736], [4.252, 4.192, 11.755], [4.589, 6.072, 19.385], [3.644, 0.757, 14.962], [1.834, 4.646, 13.993], [6.23, 7.867, 14.675], [4.301, 8.708, 13.861], [2.838, 5.032, 11.036], [4.065, 2.236, 11.646], [6.838, 0.628, 17.914], [2.518, 7.488, 15.772]]}, "structure_after_r2SCAN": {"cell_angstrom": [10.5, 10.5, 29.0], "elements": "O Si Si O O Si Si O O Si O O O O O O Si Si O O O O O Si O O O O O Si O O Si Si Si O O O O O Si O Si O O Si O Si O O O O O O Si Si Si O Si O Si O O O O O Si Si Si O O O O O O O Hf O O Hf Hf O Hf O Hf O O Hf O O O Hf O O Hf O Hf O O Hf O O O O Hf O O O Hf Hf O O O Hf O Hf O Hf O O O Hf O Hf O Hf O O O Hf O O Hf O O Hf O Hf O O O Hf O O O La O O O La La O O O La O La O Li Li O La", "tags": "011101101001001000001100111100000101100011010011010001100011010011011000122121121211212112122221111211222212211222212111211221121211122122112122111111111111111111", "positions_angstrom": [[3.617, 1.126, 7.456], [1.366, 1.35, 10.853], [2.587, 3.945, 15.226], [9.082, 3.487, 11.097], [2.63, 7.328, 5.629], [5.542, 5.08, 12.058], [7.271, 1.864, 14.261], [6.095, 4.151, 5.866], [9.986, 5.958, 12.818], [1.507, 3.139, 6.252], [9.418, 0.23, 6.083], [1.746, 8.194, 9.917], [2.141, 4.634, 6.013], [0.182, 6.115, 6.075], [6.251, 2.763, 10.156], [10.441, 2.784, 5.92], [6.279, 2.517, 6.056], [1.749, 6.162, 6.405], [7.219, 9.412, 6.935], [8.988, 1.961, 8.006], [3.705, 0.148, 12.698], [1.587, 2.627, 15.287], [2.459, 2.173, 5.355], [8.832, 9.543, 7.036], [1.233, 4.836, 10.855], [10.302, 1.944, 17.888], [2.456, 7.869, 17.665], [4.436, 8.727, 10.961], [9.32, 8.074, 6.639], [2.61, 7.685, 8.725], [4.846, 8.746, 6.396], [6.202, 2.205, 7.655], [6.778, 5.261, 6.857], [10.538, 8.715, 15.188], [9.443, 6.507, 7.011], [0.204, 1.526, 9.724], [7.376, 1.877, 12.62], [1.699, 2.822, 7.847], [9.465, 6.393, 8.643], [7.808, 2.2, 5.605], [1.16, 8.736, 11.294], [5.607, 6.352, 10.969], [3.26, 8.761, 6.172], [10.166, 8.153, 11.379], [5.09, 1.649, 5.34], [9.194, 1.832, 6.381], [2.767, 1.698, 9.98], [3.745, 9.06, 12.426], [9.324, 9.931, 8.534], [7.832, 7.122, 12.659], [3.969, 6.852, 9.038], [2.619, 8.9, 7.65], [6.53, 4.688, 8.356], [1.184, 10.333, 11.286], [7.634, 2.632, 11.192], [3.077, 2.262, 8.483], [6.088, 8.315, 7.302], [6.265, 6.781, 6.812], [9.396, 7.484, 12.636], [8.167, 1.193, 10.364], [3.602, 1.123, 5.825], [5.831, 5.585, 13.587], [8.343, 5.433, 6.512], [1.749, 6.509, 8.013], [1.321, 2.34, 12.099], [1.546, 9.194, 14.969], [5.746, 3.326, 8.733], [9.255, 0.916, 9.254], [5.094, 7.561, 10.06], [5.972, 8.356, 8.935], [3.092, 10.142, 5.322], [4.138, 3.494, 8.583], [10.555, 7.185, 15.819], [0.99, 7.702, 21.302], [1.038, 9.453, 23.257], [9.649, 8.552, 13.823], [2.404, 9.452, 21.782], [4.309, 9.292, 16.114], [9.733, 3.79, 14.052], [7.653, 2.445, 21.8], [0.712, 4.191, 12.687], [6.242, 0.7, 21.312], [8.117, 5.033, 13.446], [1.946, 2.565, 19.594], [10.245, 4.196, 22.892], [7.868, 6.06, 15.145], [9.097, 9.449, 23.322], [1.137, 7.727, 19.134], [2.031, 5.943, 19.692], [8.764, 4.195, 21.514], [7.08, 3.486, 14.628], [7.653, 5.946, 21.8], [3.84, 9.45, 23.316], [9.099, 5.949, 23.322], [2.404, 2.451, 21.779], [7.606, 9.36, 19.695], [9.081, 6.154, 16.804], [5.225, 9.052, 19.017], [6.988, 4.285, 11.868], [7.656, 9.447, 21.796], [9.971, 4.338, 16.812], [10.146, 6.48, 18.534], [6.283, 2.445, 23.273], [6.237, 4.194, 21.314], [2.403, 5.952, 21.782], [3.519, 7.702, 21.498], [8.684, 1.525, 15.007], [8.767, 7.697, 21.509], [10.243, 7.698, 22.892], [6.58, 4.32, 19.028], [7.46, 4.849, 17.324], [6.239, 7.691, 21.313], [9.098, 2.445, 23.326], [10.245, 0.698, 22.891], [6.284, 5.943, 23.273], [6.414, 7.493, 19.192], [0.987, 4.2, 21.301], [6.294, 0.601, 19.15], [2.438, 4.916, 16.517], [7.701, 7.756, 17.465], [1.04, 2.451, 23.258], [3.629, 9.63, 17.961], [7.294, 2.482, 19.642], [4.986, 4.199, 22.894], [6.282, 9.447, 23.263], [1.126, 0.769, 18.924], [7.726, 5.892, 19.733], [3.521, 0.699, 21.496], [5.267, 3.71, 17.604], [4.986, 7.698, 22.894], [4.128, 3.433, 15.137], [5.106, 6.428, 15.989], [10.11, 2.599, 15.858], [3.517, 4.204, 21.498], [1.039, 5.949, 23.259], [8.692, 9.528, 17.856], [0.992, 0.705, 21.3], [4.987, 0.698, 22.893], [4.587, 0.953, 18.374], [9.637, 9.643, 16.135], [8.77, 0.698, 21.506], [5.848, 4.608, 15.834], [3.84, 2.45, 23.309], [3.84, 5.952, 23.314], [2.209, 0.477, 17.356], [10.206, 4.39, 9.352], [2.318, 9.527, 19.673], [10.404, 9.51, 18.896], [2.256, 8.297, 12.399], [10.333, 4.12, 19.213], [3.316, 4.376, 18.589], [6.023, 0.956, 14.688], [4.285, 4.17, 11.724], [5.191, 5.89, 19.156], [3.723, 0.771, 15.013], [2.131, 4.841, 13.926], [6.394, 7.952, 14.752], [4.472, 8.23, 13.596], [3.08, 4.972, 10.608], [4.227, 2.202, 11.655], [7.456, 0.475, 17.593], [2.837, 7.273, 15.409]]}, "run_times": ["melt and quench of 2 cells with the learned potential PET-MAD, 64 runs (162 atoms): 2,010 to 5,324 s each on 4 vCPUs (AMD EPYC, Intel Xeon).", "r²SCAN relaxation, 127 runs (162 atoms): 122 to 1,111 s each on 16 vCPUs (AMD EPYC, Intel Xeon).", "HSE06 single point, 4 runs (162 atoms): 418 to 564 s each on 16 vCPUs (AMD EPYC)."]}